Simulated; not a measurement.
{"formula": "C12H11N5O2S", "space_group": "P-1", "property": "Bader charges", "method": {"name": "r²SCAN+rVV10, with Bader's analysis of the density", "program": "our DFT code", "known_error": "In our tests on over 100 crystals, our DFT code's and VASP's mean charges of an element differed by 0.01 e in the median, and by about 0.3 e at most, in perchlorates, where our DFT code's match a calculation with all the electrons."}, "notes": ["Sites are numbered by element in the order of the structure's list, and are given only where an element's atoms differ by 0.05 e or more.", "A Bader charge is not an oxidation state: in a salt it's usually smaller, and in an alloy it also counts how the atoms share the space.", "Our own script averages the atoms' charges, and gives any maximum of the density on a bond between two like atoms of a non-metal or metalloid to those atoms.", "The remaining notes are on the crystal's structure and ground state.", "In a crystal of molecules, the gap in r²SCAN+rVV10 was typically 35 to 45% narrower than by G₀W₀ in our tests."], "values": {"mean_charges_e": {"C": 0.33, "H": 0.13, "O": -1.14, "N": -0.66, "S": 0.13}, "charges_of_unlike_sites_e": {"C1": 0.01, "C2": -0.02, "C3": 0.38, "C4": -0.03, "C5": 0.46, "C6": -0.04, "C7": 0.53, "C8": 0.38, "C9": 0.46, "C10": 1.2, "C11": 0.0, "C12": 0.67, "H1": 0.07, "H2": 0.17, "H3": 0.14, "H4": 0.03, "H5": 0.06, "H6": 0.05, "H7": 0.07, "H8": 0.15, "H9": 0.57, "H10": 0.04, "H11": 0.08, "N1": -0.85, "N2": -0.77, "N3": -0.7, "N4": -0.08, "N5": -0.89}, "mean_basin_volumes_Å3": {"C": 9.5, "H": 5.9, "O": 14.6, "N": 13.3, "S": 32.5}}, "structure": {"cell": {"a": 7.184, "b": 8.491, "c": 10.707, "alpha": 88.05, "beta": 79.96, "gamma": 78.01}, "sites": [["C", "2i", 0.0198, 0.0529, 0.2835], ["C", "2i", 0.0336, 0.219, 0.46], ["C", "2i", 0.0505, 0.1429, 0.8718], ["C", "2i", 0.0711, 0.834, 0.6217], ["C", "2i", 0.0869, 1.0003, 0.8047], ["C", "2i", 0.2181, 0.99, 0.2745], ["C", "2i", 0.2322, 0.1593, 0.4465], ["C", "2i", 0.2335, 0.2454, 0.0212], ["C", "2i", 0.2719, 0.3444, 0.5966], ["C", "2i", 0.3125, 0.3729, 0.9449], ["C", "2i", 0.3233, 0.0421, 0.355], ["C", "2i", 0.467, 0.5221, 0.1779], ["H", "2i", 0.0408, 0.6964, 0.4653], ["H", "2i", 0.0593, 0.7485, 0.126], ["H", "2i", 0.0994, 0.301, 0.0816], ["H", "2i", 0.163, 0.3191, 0.6754], ["H", "2i", 0.2263, 0.79, 0.6092], ["H", "2i", 0.2081, 0.4471, 0.5427], ["H", "2i", 0.2906, 0.9027, 0.2013], ["H", "2i", 0.3369, 0.182, 0.0785], ["H", "2i", 0.3331, 0.7078, 0.8291], ["H", "2i", 0.3945, 0.3722, 0.6323], ["H", "2i", 0.4769, -0.004, 0.3481], ["O", "2i", 0.3495, 0.2077, 0.5169], ["O", "2i", 0.4997, 0.3387, 0.885], ["N", "2i", 0.1956, 0.1261, 0.9394], ["N", "2i", 0.2262, 0.5181, 0.9257], ["N", "2i", 0.2506, 0.9077, 0.8372], ["N", "2i", 0.3169, 0.9838, 0.9183], ["N", "2i", 0.3639, 0.5827, 0.8486], ["S", "2i", 0.2599, 0.5021, 0.2633]], "relaxed_in": "r²SCAN+rVV10", "starting_structure": "a measured one from the Crystallography Open Database"}, "ground_state": {"method": "r²SCAN+rVV10", "program": "our DFT code", "energy_above_hull_meV_per_atom": 298, "magnetic_order": "none"}, "notes_on_the_results": {"notes": ["The basins leave out 2% of the cell, where the density is under 0.001 electrons per bohr³.", "The remaining notes are on the crystal's structure and ground state.", "Its volume ends 6% smaller than in the measured structure from which it began. The calculation leaves out thermal and zero-point expansion."]}, "run_times": {"this_property": ["Our DFT code, r²SCAN+rVV10 single point with Bader charges (62 atoms, 72 k-points): 61 s on 16 vCPUs (Intel Xeon)."]}}